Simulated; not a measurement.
{"formula": "Ca2AuTe", "space_group": "Cmcm", "property": "relaxed structure and formation energy", "method": {"name": "r²SCAN+rVV10", "program": "dft"}, "notes": ["A learned potential took the relaxation's first steps, and DFT finished it. No distortion of lower symmetry was looked for, except any that an order of spins or orbitals brings, so the crystal may be unstable against one.", "The values with spin–orbit coupling rest on a further run, with no atom moved. All the others leave it out.", "The hull is built from a list of measured and predicted phases of these elements, in the same method. Most of those were relaxed by a learned potential and then loosely by DFT, which in a few left the potential's cell as it was.", "In our tests the cohesive energies of 22 transition metals missed by 0.4 eV per atom on average, and a compound carries its elements' errors in proportion.", "The states at the Fermi level are averaged over about 0.1 eV.", "A label such as Ca1 counts that element's sites, in the structure's order.", "The formation energy is relative to fcc Ca, fcc Au and trigonal Te.", "Our list of phases has no other structure of this formula, so none was compared."], "values": {"formation_energy_eV_per_atom": -1.278, "energy_above_hull_meV_per_atom": 92, "cohesive_energy_eV_per_atom": 3.96, "band_gap_eV": 0.0, "states_at_fermi_level_per_eV_per_atom": 0.41, "unenhanced_sommerfeld_coefficient_mJ_per_K2_per_mol_of_atoms": 0.96, "density_g_per_cm3": 5.86, "volume_Å3_per_atom": 28.66, "magnetic_order": "none", "formation_energy_with_spin_orbit_eV_per_atom": -1.276, "band_gap_with_spin_orbit_eV": 0.0, "states_at_fermi_level_with_spin_orbit_per_eV_per_atom": 0.46, "dimensions_of_bonding": 3, "is_polar": false, "nearest_neighbours_Å": {"Au–Au": 2.85, "Ca–Te": 3.05}, "neighbours": {"Ca1": "1 Te at 3.05 Å and 6 Au (2 at 3.15 and 4 at 3.16 Å)", "Ca2": "5 Te (4 at 3.13 and 1 at 3.23 Å) and 1 Au at 3.28 Å", "Au": "2 Au at 2.85 Å (104° apart) and 7 Ca (2 at 3.15, 4 at 3.16 and 1 at 3.28 Å)", "Te": "6 Ca (1 at 3.05, 4 at 3.13 and 1 at 3.23 Å) [TeCa₆ octahedron, angles 84 to 96°]"}, "shortest_distances_of_other_pairs_Å": {"Ca–Ca": 3.66}, "lowest_mixture_of_other_formulas": [{"formula": "CaTe", "space_group": "Fm-3m", "share_of_atoms": 0.5, "formation_energy_eV_per_atom": -1.927, "structure_is_from": "the Materials Project"}, {"formula": "CaAu", "space_group": "P2_1/m", "share_of_atoms": 0.5, "formation_energy_eV_per_atom": -0.814, "structure_is_by_analogy": true}], "energy_above_that_mixture_meV_per_atom": 92}, "structure": {"cell": {"a": 4.285, "b": 23.753, "c": 4.505}, "sites": [["Ca", "4c", 0, 0.0607, 0.25], ["Ca", "4c", 0, 0.3253, 0.25], ["Au", "4c", 0, 0.4633, 0.25], ["Te", "4c", 0, 0.1893, 0.25]], "relaxed_in": "r²SCAN+rVV10", "before_relaxation": {"source": "a calculated one from the Alexandria database", "space_group": "Cmcm", "cell": {"a": 4.337, "b": 24.038, "c": 4.537}, "sites": [["Ca", "4c", 0, 0.0608, 0.25], ["Ca", "4c", 0, 0.3245, 0.25], ["Au", "4c", 0, 0.4619, 0.25], ["Te", "4c", 0, 0.1894, 0.25]]}}, "notes_on_the_results": {"notes": ["Through its 1 Te, Ca1 shares corners with 5 Ca (Ca–Te–Ca 84 to 180°). Through its 5 Te, Ca2 shares edges with 8 Ca, and corners with 9 Ca (Ca–Te–Ca 84 to 180°). That count leaves out Au.", "No moments survive from a start with parallel spins. The first, coarse run had moments, which died in the relaxation."], "on_the_method": {"known_error": "On compounds with a large volume per atom in our tests, it missed measured formation enthalpies by 0.06 eV per atom and volumes by 1.7% on average. Its competing phases and elements may have used any of our builds. Put on one zero, their energies agreed within 0.13 meV per atom in nine of ten, but about one magnetic run in fifty ended in another state."}}, "run_times": {"relaxation_and_ground_state": ["The learned potential PET-MAD, first guess at the structure, which DFT may not use (8 atoms): 17 s on 4 vCPUs (AMD EPYC).", "r²SCAN+rVV10 single point, 3 runs (8 atoms): from 15 s (48 k-points, spin-polarised) to 27 s (160 k-points, spin-polarised, light settings) on 4 vCPUs (Intel Xeon), summing to 59 s.", "r²SCAN+rVV10 single point (8 atoms, 432 k-points): 8 s on 16 vCPUs (AMD EPYC).", "r²SCAN+rVV10 relaxation (8 atoms, 160 k-points, spin-polarised, 6 steps): 12 s on 16 vCPUs (AMD EPYC).", "r²SCAN+rVV10 single point with band energies (8 atoms, 243 k-points, bands at 198 k-points): 10 s on 16 vCPUs (AMD EPYC).", "r²SCAN+rVV10 single point with density of states (8 atoms, 100 k-points, 800-point k-mesh for the density of states): 10 s on 16 vCPUs (AMD EPYC).", "r²SCAN+rVV10+SOC single point with density of states (8 atoms, 100 k-points, 800-point k-mesh for the density of states): 25 s on 16 vCPUs (AMD EPYC).", "Together these used 22 vCPU-minutes."]}}